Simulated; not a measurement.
{"material": "amorphous Hf₀.₈Si₀.₂O₁.₂₂N₀.₅₂ on GaN", "family": "amorphous insulators on GaN and silicon carbide", "design": {"channel": "GaN", "host": "Hf", "guest": "Si", "share": 0.2, "nitrogen": 0.3}, "what": "one cell of amorphous Hf₀.₈Si₀.₂O₁.₂₂N₀.₅₂", "formula": "Hf31N20O48Si8", "method": "Quenched from the melt with the learned potential PET-MAD, which also gave the vibrations, and relaxed with its cell in r²SCAN (our DFT code). The gap with vibrations is from one snapshot, so its difference from the gap at rest is noisy. A gap is at Γ. It passes over one filled level for every 20 anions, and up to as many empty ones that are spread over fewer than ten atoms. The optical permittivity is from r²SCAN in VASP.", "check_against_measurements": {"summary": "Barriers for holes were compared with 18 photoemission values from three groups, mostly of simple oxides on GaN. A change of insulator within one group's values was 0.63 eV off, against 1.03 eV for predicting no change, but among the metal oxides alone it was hardly better than predicting no change. Barriers for electrons failed the same check (1.6 eV off, no better than no change), and oxynitrides, the interface's own dipole and the other properties are unchecked.", "properties": {"barrier for holes": {"bar": "missed, with an error in a change of 0.63 eV, where 0.5 was allowed and predicting no change gives 1.03", "least_change_taken_as_resolved": "0.65 eV"}}, "failed": {"barrier for electrons": "an error in a change of 1.63 eV, against a bar of 0.50 and 1.60 for predicting no change"}}, "known_limit": "Against 12 measured cases on GaN and SiC, ten of this method's conduction edges were within about 0.8 eV, as often high as low. MgO's was about 3 eV too low, and that of an oxide of Al and Ti 1.5 eV too high. So a change in the barrier for electrons between insulators was no better than predicting none.", "caveats": ["By our own rule, a cell is partly crystallised if its cations' strongest Bragg peak is over half a perfect crystal's. Glassy ones have 0.15 to 0.4 of it, and some lie between.", "The hybrid's gaps of these glasses can miss those of real films by about 2 eV either way. Silica's is 9.9 eV against a measured 8.9 (Afanas'ev and Stesmans, 2000), and MgO's barriers on GaN are 2.3 eV for holes and 0.1 for electrons, against a measured 1.2 and 2.8 (Supardan and colleagues, 2019)."], "quench_ps": 13.8, "partly_crystallised": false, "density_g_cm3": 8.269, "optical_permittivity_zz": 4.432, "gap_ev": {"r2scan": 3.66, "hse06": 4.519, "dielectric_dependent_pbe0": 5.067, "dielectric_dependent_pbe0_with_vibrations": 4.846}, "cations": {"Hf": {"anions_around": 6.258, "median_bond_angstrom": 2.138}, "Si": {"anions_around": 4.125, "median_bond_angstrom": 1.703}}, "largest_force_left_ev_angstrom": 0.027, "structure_from_learned_potential": {"lattice_angstrom": [[11.117, 0.0, 0.0], [0.0, 11.117, 0.0], [0.0, 0.0, 11.117]], "sites_fractional": [["Hf", 0.1357, 0.7239, 0.8661], ["Hf", 0.4347, 0.1558, 0.6532], ["Hf", 0.4919, 0.4103, 0.2526], ["Si", 0.6733, 0.3121, 0.0354], ["N", 0.1628, 0.4019, 0.6374], ["Si", 0.052, 0.4888, 0.7065], ["O", 0.7911, 0.7822, 0.4226], ["Hf", 0.1389, 0.3843, 0.4394], ["N", 0.1703, 0.6937, 0.0545], ["O", 0.9656, 0.4017, 0.4694], ["O", 0.3531, 0.595, 0.758], ["Si", 0.3607, 0.1799, 0.2301], ["O", 0.5789, 0.5852, 0.795], ["Si", 0.3419, 0.5803, 0.3573], ["N", 0.8051, 0.365, 0.9713], ["O", 0.2591, 0.8866, 0.9215], ["O", 0.1263, 0.4266, 0.084], ["O", 0.7047, 0.532, 0.4904], ["N", 0.355, 0.713, 0.428], ["Hf", 0.5491, 0.6816, 0.4312], ["O", 0.3328, 0.4045, 0.9402], ["Hf", 0.8827, 0.5755, 0.4666], ["N", 0.6655, 0.3782, 0.1725], ["N", 0.6912, 0.1591, 0.0576], ["O", 0.3326, 0.3151, 0.2919], ["Si", 0.3872, 0.9346, 0.8582], ["Hf", 0.9579, 0.9635, 0.1775], ["Hf", 0.9399, 0.203, 0.3817], ["O", 0.7421, 0.0032, 0.2435], ["Hf", 0.2715, 0.5366, 0.0537], ["Hf", 0.6428, 0.1666, 0.2489], ["N", 0.4793, 0.8169, 0.8163], ["N", 0.7377, 0.8657, 0.8481], ["N", 0.5417, 0.8202, 0.2981], ["N", 0.9049, 0.5608, 0.287], ["O", 0.6444, 0.8436, 0.0728], ["Hf", 0.1143, 0.2261, 0.1339], ["O", 0.2877, 0.1821, 0.091], ["O", 0.9494, 0.0167, 0.3657], ["Hf", 0.0098, 0.6739, 0.1843], ["Hf", 0.9243, 0.8858, 0.494], ["O", 0.8887, 0.1884, 0.5714], ["N", 0.4706, 0.0695, 0.2594], ["O", 0.8819, 0.9948, 0.9976], ["Hf", 0.5227, 0.7017, 0.119], ["Hf", 0.3126, 0.4212, 0.752], ["O", 0.7861, 0.9711, 0.6239], ["Hf", 0.5841, 0.3887, 0.5237], ["O", 0.0656, 0.3056, 0.287], ["N", 0.3867, 0.5695, 0.2001], ["Hf", 0.7313, 0.1571, 0.6545], ["O", 0.6744, 0.616, 0.0272], ["O", 0.5733, 0.3367, 0.9278], ["O", 0.112, 0.0218, 0.0978], ["O", 0.5635, 0.2964, 0.3698], ["Hf", 0.6263, 0.8731, 0.7027], ["Hf", 0.645, 0.9905, 0.9709], ["O", 0.588, 0.2013, 0.5604], ["O", 0.6452, 0.63, 0.2538], ["O", 0.4399, 0.3594, 0.6371], ["N", 0.0549, 0.0766, 0.759], ["O", 0.3424, 0.1204, 0.5105], ["O", 0.1981, 0.7808, 0.7125], ["Hf", 0.1909, 0.7998, 0.4013], ["O", 0.0194, 0.7363, 0.4521], ["Hf", 0.1668, 0.9484, 0.6763], ["Hf", 0.7048, 0.4638, 0.8256], ["N", 0.0876, 0.8315, 0.2405], ["O", 0.9882, 0.8711, 0.6597], ["O", 0.9771, 0.5791, 0.6249], ["O", 0.2979, 0.9002, 0.2841], ["O", 0.8301, 0.5867, 0.8377], ["Hf", 0.7252, 0.8309, 0.2576], ["O", 0.479, 0.2558, 0.1423], ["Hf", 0.9045, 0.9562, 0.7959], ["Hf", 0.2213, 0.8732, 0.1109], ["O", 0.4227, 0.6403, 0.9734], ["Hf", 0.8717, 0.1741, 0.9887], ["N", 0.4661, 0.5055, 0.4189], ["Hf", 0.9897, 0.4397, 0.9489], ["O", 0.9764, 0.8007, 0.8877], ["N", 0.4692, 0.0438, 0.9363], ["N", 0.8698, 0.7884, 0.1407], ["O", 0.7978, 0.1234, 0.8234], ["Hf", 0.0382, 0.2288, 0.6643], ["O", 0.9203, 0.579, 0.0467], ["O", 0.2009, 0.5382, 0.3632], ["Hf", 0.7717, 0.5282, 0.1647], ["O", 0.9667, 0.3753, 0.7637], ["O", 0.9392, 0.1583, 0.1707], ["O", 0.7715, 0.2184, 0.3609], ["N", 0.116, 0.2002, 0.4955], ["Si", 0.4603, 0.6638, 0.8293], ["O", 0.2312, 0.1195, 0.2973], ["N", 0.1112, 0.5409, 0.8407], ["Hf", 0.8101, 0.7283, 0.9573], ["O", 0.5781, 0.0466, 0.7129], ["O", 0.5923, 0.755, 0.5815], ["Hf", 0.4167, 0.2271, 0.9625], ["O", 0.7048, 0.3531, 0.6834], ["O", 0.0336, 0.2567, 0.9723], ["N", 0.1651, 0.9562, 0.4926], ["Si", 0.214, 0.0955, 0.4434], ["O", 0.4124, 0.8567, 0.112], ["O", 0.3435, 0.2326, 0.7948], ["Si", 0.4397, 0.9214, 0.2504], ["O", 0.3392, 0.0005, 0.7303]]}, "structure_after_r2scan": {"lattice_angstrom": [[11.175, -0.013, 0.228], [-0.013, 10.722, -0.136], [0.228, -0.136, 11.413]], "sites_fractional": [["Hf", 0.1432, 0.7208, 0.8622], ["Hf", 0.4322, 0.158, 0.6582], ["Hf", 0.5095, 0.4231, 0.2612], ["Si", 0.6668, 0.2963, 0.0336], ["N", 0.1629, 0.4008, 0.6251], ["Si", 0.0481, 0.4905, 0.6918], ["O", 0.7837, 0.7896, 0.4225], ["Hf", 0.1619, 0.3747, 0.4294], ["N", 0.1749, 0.6926, 0.0491], ["O", 0.9755, 0.3994, 0.4567], ["O", 0.3498, 0.6085, 0.782], ["Si", 0.3562, 0.1918, 0.2389], ["O", 0.5811, 0.5967, 0.8001], ["Si", 0.347, 0.5865, 0.3659], ["N", 0.7974, 0.363, 0.9764], ["O", 0.2561, 0.881, 0.9211], ["O", 0.117, 0.4364, 0.0871], ["O", 0.7076, 0.526, 0.493], ["N", 0.3593, 0.727, 0.4333], ["Hf", 0.5449, 0.6968, 0.4397], ["O", 0.3166, 0.4131, 0.9392], ["Hf", 0.886, 0.5649, 0.4581], ["N", 0.671, 0.3533, 0.1744], ["N", 0.6787, 0.1375, 0.0445], ["O", 0.3254, 0.322, 0.3234], ["Si", 0.3772, 0.9431, 0.8597], ["Hf", 0.9638, 0.9681, 0.1737], ["Hf", 0.9409, 0.2111, 0.3842], ["O", 0.7512, 0.0049, 0.2417], ["Hf", 0.2728, 0.5379, 0.0683], ["Hf", 0.6522, 0.1694, 0.253], ["N", 0.4874, 0.8306, 0.8419], ["N", 0.7366, 0.8705, 0.8564], ["N", 0.5487, 0.8186, 0.2919], ["N", 0.8958, 0.551, 0.2771], ["O", 0.6651, 0.8262, 0.0777], ["Hf", 0.102, 0.2408, 0.119], ["O", 0.2778, 0.2006, 0.1084], ["O", 0.9493, 0.0168, 0.3596], ["Hf", 0.0114, 0.6653, 0.1816], ["Hf", 0.929, 0.8865, 0.4894], ["O", 0.8853, 0.1862, 0.5665], ["N", 0.4739, 0.0797, 0.2547], ["O", 0.9069, 0.9864, 0.9898], ["Hf", 0.5327, 0.6913, 0.1238], ["Hf", 0.2979, 0.4282, 0.7547], ["O", 0.7866, 0.9639, 0.6298], ["Hf", 0.5794, 0.3899, 0.5259], ["O", 0.0782, 0.2964, 0.2842], ["N", 0.386, 0.5726, 0.2113], ["Hf", 0.7313, 0.1655, 0.662], ["O", 0.6774, 0.6012, 0.0247], ["O", 0.5663, 0.3407, 0.9412], ["O", 0.1197, 0.0286, 0.0963], ["O", 0.5598, 0.2964, 0.3724], ["Hf", 0.6343, 0.8799, 0.711], ["Hf", 0.5999, 0.9649, 0.9798], ["O", 0.5882, 0.1976, 0.5628], ["O", 0.6337, 0.5963, 0.2484], ["O", 0.4318, 0.3647, 0.637], ["N", 0.0649, 0.0711, 0.7449], ["O", 0.3248, 0.103, 0.5328], ["O", 0.1976, 0.778, 0.7098], ["Hf", 0.1895, 0.7886, 0.3839], ["O", 0.0105, 0.7272, 0.4311], ["Hf", 0.1767, 0.9448, 0.6589], ["Hf", 0.6986, 0.4692, 0.8413], ["N", 0.0941, 0.832, 0.2307], ["O", 0.9921, 0.8644, 0.6472], ["O", 0.9712, 0.581, 0.6163], ["O", 0.3109, 0.881, 0.2681], ["O", 0.8386, 0.5771, 0.848], ["Hf", 0.734, 0.8303, 0.2602], ["O", 0.4598, 0.282, 0.1482], ["Hf", 0.9105, 0.9494, 0.7871], ["Hf", 0.2283, 0.8785, 0.1078], ["O", 0.4307, 0.6368, 0.9866], ["Hf", 0.8671, 0.1621, 0.9824], ["N", 0.4659, 0.5129, 0.4288], ["Hf", 0.9773, 0.4433, 0.9291], ["O", 0.9784, 0.7904, 0.8757], ["N", 0.4403, 0.0587, 0.941], ["N", 0.8795, 0.7899, 0.1431], ["O", 0.8243, 0.1316, 0.8108], ["Hf", 0.035, 0.2244, 0.6562], ["O", 0.9225, 0.5803, 0.0445], ["O", 0.2015, 0.5556, 0.3727], ["Hf", 0.7765, 0.5084, 0.1538], ["O", 0.9595, 0.3759, 0.7502], ["O", 0.9319, 0.1658, 0.1601], ["O", 0.7721, 0.2246, 0.3654], ["N", 0.1116, 0.1948, 0.489], ["Si", 0.4625, 0.6714, 0.847], ["O", 0.2468, 0.1057, 0.3068], ["N", 0.1112, 0.5339, 0.8235], ["Hf", 0.816, 0.7383, 0.9677], ["O", 0.5801, 0.0578, 0.7294], ["O", 0.5736, 0.7688, 0.5908], ["Hf", 0.4033, 0.243, 0.9706], ["O", 0.6952, 0.3533, 0.699], ["O", 0.0242, 0.2611, 0.9599], ["N", 0.1519, 0.9428, 0.4796], ["Si", 0.212, 0.0859, 0.4436], ["O", 0.4453, 0.8728, 0.0999], ["O", 0.3416, 0.2416, 0.7977], ["Si", 0.4505, 0.9249, 0.2436], ["O", 0.342, 0.9951, 0.731]]}, "run_times": ["r²SCAN and HSE06 on the channel's crystal in our DFT code (4 atoms): 11 s on 16 vCPUs (Intel Xeon).", "melt, quench and vibrations of the glass with PET-MAD, 6 runs (107 atoms): 1,680 to 2,233 s each on 4 vCPUs (AMD EPYC).", "r²SCAN relaxation of the glass in our DFT code, 6 runs (107 atoms): 261 to 727 s each on 16 vCPUs (AMD EPYC, Intel Xeon).", "levels of the glass in our DFT code, once with HSE06 and twice with dielectric-dependent PBE0, 6 runs (107 atoms): 474 to 997 s each on 16 vCPUs (AMD EPYC, Intel Xeon).", "melt and quench of the insulator on the channel with PET-MAD, 10 runs (288 atoms): 1,169 to 2,552 s each on 16 vCPUs (AMD EPYC).", "r²SCAN relaxation of the stack in our DFT code, 10 runs (378 atoms): 394 to 1,116 s each on 16 vCPUs (AMD EPYC, Intel Xeon)."]}